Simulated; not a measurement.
{"formula": "Y2O2S", "space_group": "P6_3/mmc", "property": "band gap under pressure", "method": {"name": "r²SCAN, from cells of slightly less and more volume with the shape and atoms relaxed, at 0 K", "program": "dft", "known_error": "In our tests of r²SCAN on nine mostly stiff crystals without moments, the gap's dE/d ln V was on average 1.0 eV from the measured one and its dE/dP 7 meV per GPa, though a soft crystal's error per GPa can be many times that."}, "notes": ["The remaining notes are on the crystal's structure and ground state.", "The gap in r²SCAN is typically 20 to 30% too narrow, by our tests."], "structure": {"cell": {"a": 3.78, "c": 13.345}, "sites": [["Y", "4f", "1/3", "2/3", 0.1076], ["O", "4f", "1/3", "2/3", 0.5645], ["S", "2b", 0, 0, 0.25]], "relaxed_in": "r²SCAN", "starting_structure": "a calculated one from the Alexandria database"}, "values": {"gap_slope_with_pressure_meV_per_GPa": 17.8, "gap_slope_with_log_volume_eV": -2.27, "least_direct_gap_slope_with_log_volume_eV": -2.51, "hydrostatic_bulk_modulus_GPa": 127}, "ground_state": {"method": "r²SCAN", "program": "dft", "energy_above_hull_meV_per_atom": 12, "band_gap_eV": 3.26, "magnetic_order": "none"}, "notes_on_the_results": {"notes": ["With 2% less and more volume (steps of 0.02 in ln V), and the shape and atoms relaxed, the pressure changes by +2.66 and −2.44 GPa, which is a bulk modulus of 127 GPa. Each 1% of volume changes a by 0.33% and c by 0.34%.", "The r²SCAN gap changes by +44 meV when squeezed and by −47 meV when stretched, so dE/d ln V is −2.27 eV and dE/dP is 17.8 meV per GPa.", "The least direct gap changes by +47 meV when squeezed and by −53 meV when stretched, so its dE/d ln V is −2.51 eV and its dE/dP is 19.7 meV per GPa.", "The remaining notes are on the crystal's structure and ground state.", "The crystal lies 12 meV per atom above another structure of this formula, one from the Materials Project in space group P-3m1."]}, "run_times": {"this_property": ["r²SCAN relaxation in a fixed cell, 5 runs (10 atoms, 300 k-points): from 9 s (1 step) to 14 s (4 steps) on 4 vCPUs (AMD EPYC), summing to 60 s.", "r²SCAN single point with band energies, 3 runs (10 atoms, 72 k-points, bands at 40 k-points): 10 s each on 4 vCPUs (AMD EPYC), summing to 30 s.", "Together these used 6.0 vCPU-minutes."]}}